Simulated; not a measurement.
{"formula": "SrCaCoF6", "space_group": "P-31c", "property": "magnetic ground state among collinear orders", "method": {"name": "r²SCAN+U (U = 2.3 eV on Co)", "program": "dft", "known_error": "On oxides and halides with a U in our tests, it told rightly whether a magnet has a net moment or is an antiferromagnet in 158 of 184, missed measured ordered moments by 0.3 μB on average, and gave an order to 10 of 11 that really have none. Its competing phases and elements may have used one too. Put on one zero, their energies agreed within 0.13 meV per atom in nine of ten, but about one magnetic run in fifty ended in another state."}, "notes": ["The moments are spins alone, and a site's is that within a sphere whose radius is about 0.4 of its atom's shortest bond.", "This is the lowest state found from seven collinear starts.", "In our tests on five chlorides and bromides, the gap in r²SCAN with a U was up to 1.5 eV too narrow. We have tested no fluoride, whose gap may be several eV too narrow."], "caution": "Some of these results are doubtful; see the notes after them.", "structure": {"cell": {"a": 5.64, "c": 10.157}, "sites": [["Sr", "2b", 0, 0, 0], ["Ca", "2c", "1/3", "2/3", 0.25], ["Co", "2d", "2/3", "1/3", 0.25], ["F", "12i", 0.0261, 0.3641, 0.6397]], "relaxed_in": "r²SCAN+U (U = 2.3 eV on Co)", "starting_structure": "a calculated one from the Alexandria database"}, "values": {"magnetic_order": "ferromagnetic", "kind_of_order_is_decided_in_this_method": false, "net_moment_μB_per_formula_unit": 3.0, "magnetisation_T": 0.25, "site_moments_μB": {"Co": 2.65}}, "ground_state": {"method": "r²SCAN+U", "program": "dft", "energy_above_hull_meV_per_atom": 75}, "notes_on_the_results": {"notes": ["The lowest orders that were compared lie within 1 meV per magnetic atom of each other, so in this method the crystal would order only below about 10 K, if at all, unless other pairs of spins couple more strongly.", "The magnetic order is undecided, since the lowest states are too close to rank with confidence. One of them has opposed spins and no net moment, and the values are for another.", "The electrons with a U may settle in several states, and this is the lowest that a search found in this cell."]}}